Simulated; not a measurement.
{"formula": "Ca2PbUO6", "space_group": "R3", "property": "refractive index and optical absorption", "method": {"name": "r²SCAN by independent particles, moved to HSE06's gap, without excitons, local fields, phonons or spin–orbit coupling", "program": "dft", "known_error": "In our tests on 54 crystals with direct gaps over 1.2 eV, it missed the refractive index measured below the gap by 3% on average, while Abbe numbers were about a quarter too high, and absorption near the edge was often only half the measured."}, "notes": ["With an empty 5f shell, the real absorption can begin far under HSE06's gap. UO₃'s begins about 1 eV under it (Wei et al., Chem. Sci. 16, 6744, 2025), and uranyl salts absorb from 2.5 eV (Skrodzki et al., Sci. Rep. 8, 11629, 2018), though our HSE06 gives UO₂F₂ a gap of 5.0 eV. If p, d or f levels of Pb and uranium form a band edge, spin–orbit coupling mixes them, which can brighten a weak or forbidden transition, though not one that parity forbids, and can shrink the spread between polarisations. r²SCAN misplaces the f levels of uranium, so the transitions from or to them are unreliable.", "The onsets share the error of HSE06's gap. In our three tests on gaps that end in an empty f level, HSE06 without spin–orbit coupling lay 0 to 1.1 eV above the measured optical gap.", "Coordinates of k are in the reciprocal axes of the conventional cell.", "The remaining notes are on the crystal's structure and ground state.", "Where empty 5f levels set the gap, that in r²SCAN can be far narrower than a hybrid functional's, and we haven't tested it against measurement.", "With spin–orbit coupling a gap in r²SCAN is usually too narrow, so it needn't be nearer the real one than the gap without."], "caution": "Some of these results are doubtful; see the notes after them.", "structure": {"cell": {"a": 5.914, "c": 15.554}, "sites": [["Ca", "3a", 0, 0, 0], ["Ca", "3a", 0, 0, 0.4865], ["Pb", "3a", 0, 0, 0.2156], ["U", "3a", 0, 0, 0.6967], ["O", "9b", 0.0142, 0.736, 0.6096], ["O", "9b", 0.0113, 0.3694, 0.4278]], "relaxed_in": "r²SCAN", "starting_structure": "a calculated one from the Alexandria database"}, "values": {"refractive_index_at_long_wavelengths": 2.09, "electronic_permittivity": 4.37, "refractive_index_at_589_nm": 2.17, "refractive_index_at_589_nm_by_polarisation": {"across c": 2.17, "along c": 2.16}, "birefringence_at_long_wavelengths": 0.017, "birefringence_at_589_nm": 0.014, "abbe_number": 19, "onset_of_direct_absorption_at_1_per_μm_eV": 3.15, "onset_above_band_gap_eV": 0.02, "onset_of_direct_absorption_at_10_per_μm_eV": 3.87, "direct_absorption_at_589_nm_per_μm": 0, "efficiency_of_an_ideal_solar_cell_0.5_μm_thick_by_direct_absorption_percent": 1.8}, "ground_state": {"method": "r²SCAN", "program": "dft", "energy_above_hull_meV_per_atom": 81, "magnetic_order": "none"}, "notes_on_the_results": {"notes": ["Every transition is moved up by 1.36 eV, which makes the least direct gap 3.13 eV, as in HSE06. That is also its band gap.", "The transition across r²SCAN's least direct gap, at the zone-boundary point k = (0.5, 0, 0.5), is weak: its Kane energy 2|p|²/m is 0.02 eV, as a mean over polarisations (0.02 across c and 0.01 along c). The first transition at that point whose mean Kane energy is 1 eV or more lies 2.88 eV higher.", "Some polarisation reaches 1 per μm at 3.15 eV, and at 3.23 eV all of them do, a spread of 0.09 eV. By axis, it is first reached at 3.15 eV across c and 3.23 eV along c. In between, the strongest absorption falls back to 2.0 per μm, at 3.23 eV.", "Up to 10 eV, the mean ε₂, smoothed by 0.1 eV, has peaks of 2.8 at 4.0 eV, 4.9 at 5.1 eV, 6.7 at 7.2 eV and 5.8 at 8.4 eV.", "Sunlight (AM1.5G) offers 1.2 mA/cm² above the band gap of 3.13 eV, of which a film 500 nm thick on a mirror, with no reflection at its front, absorbs 0.7. With only the radiative loss of a perfect absorber with that gap, a film's efficiency would be 1.8%.", "Spin–orbit coupling, which is left out, narrows the least direct gap by 0.22 eV, and may move the onsets by as much."]}, "run_times": {"this_property": ["HSE06 single point (10 atoms, 4×4×4 k-mesh): 29 s on 16 vCPUs (Intel Xeon).", "r²SCAN single point with independent-particle optics (10 atoms, 5×5×5 k-mesh, 97 bands, k·p interpolation between the k-points): 28 s on 4 vCPUs (AMD EPYC).", "r²SCAN single point with independent-particle optics (10 atoms, 5×5×5 k-mesh, 1 k-point for the optics, 38 empty bands): 11 s on 4 vCPUs (AMD EPYC).", "Together these used 10 vCPU-minutes."]}}